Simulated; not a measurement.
{"formula": "Sr3Ti2VO9", "space_group": "C2/m", "property": "surface energy and band edges", "of": {"face": "(0 0 1)", "termination": "0.5 O (out of SrO3), with half a plane of V at 1.13 Å, SrO2.5 (out of SrO3) at 2.24 Å and Ti at 3.37 Å beneath it as cut"}, "method": {"name": "r²SCAN+U (U = 1.4 eV on Ti and 1 eV on V) on a slab", "program": "dft"}, "notes": ["The cut isn't flat, but goes round some atoms.", "The cut breaks 30.4 Sr–O (2.71 to 2.83 Å), 7.6 V–O (1.98 Å) and 3.8 Ti–O (2.02 Å) bonds per nm², for the two new faces together.", "In the slab's middle, the orbitals that have a U started from the crystal's own filling. Near its faces they went on from a thinner slab's, which had started from that too. The free atoms were slightly shaken. The outer ions' other fillings weren't searched, and one may lie lower.", "The slab is bare and stoichiometric. A learned potential (PET-OMat) chose its cut and starting positions, from which r²SCAN+U relaxed it, with its middle held.", "The remaining notes are on the crystal's structure and ground state.", "r²SCAN+U can choose the wrong magnetic order, or give one to a crystal that really has none.", "A U can give moments to a compound with one d electron that really has none, as it does the metal SrVO₃, and VO₂, whose ions really pair.", "With a U, an order of the d orbitals can distort a crystal far more than it really does."], "structure": {"cell": {"a": 9.503, "b": 5.532, "c": 6.745, "beta": 90.78}, "sites": [["Sr", "2a", 0, 0, 0], ["Sr", "4i", 0.3334, 0, 0.334], ["Ti", "4i", 0.3347, 0, 0.8319], ["V", "2c", 0, 0, 0.5], ["O", "2b", 0, 0.5, 0], ["O", "4e", 0.25, 0.25, 0], ["O", "4i", 0.1558, 0, 0.6672], ["O", "8j", 0.089, 0.2518, 0.3361]], "relaxed_in": "r²SCAN+U (U = 1.4 eV on Ti and 1 eV on V)", "starting_structure": "a calculated one from the Alexandria database", "slab": {"atoms": 90, "thickness_A": 20.2, "surface_cell": {"a": 5.5, "b": 9.56, "gamma": 89.6}}}, "values": {"surface_energy_J_per_m2": null, "ionisation_energy_eV": null, "electron_affinity_eV": null}, "ground_state": {"method": "r²SCAN+U", "program": "dft", "energy_above_hull_meV_per_atom": 3, "magnetic_order": "antiferromagnetic"}, "notes_on_the_results": {"notes": ["The slab, or the cell that it's set against, may not have kept the crystal's state of spins and orbitals, since the slab has under a quarter of that cell's gap. More than 3.5 Å below the face, neighbouring atoms move 0.8 Å against each other as the slab relaxes, so it may no longer be a piece of this crystal. So its figures are unreliable, and none is given as a value.", "The remaining notes are on the crystal's structure and ground state.", "The crystal's relaxation began in space group P-3m1 with 15 atoms in the primitive cell, and didn't keep that symmetry."], "on_the_method": {"known_error": "None applies, since it gives no value."}}, "run_times": {"this_property": ["The learned potential PET-OMat, first guess at the structure, which DFT may not use (30 atoms): 10 s on 4 vCPUs (AMD EPYC).", "The learned potential PET-OMat, screening and relaxations of candidate slabs, 4 runs: from 1.8 min (at most 96 atoms, 1 face) to 5.0 min (at most 200 atoms, 5 faces) on 16 vCPUs (AMD EPYC), summing to 13 min.", "r²SCAN+U relaxation in a fixed cell, 12 runs (spin-polarised): from 2.2 min (30 atoms, 90 k-points, 6 steps) to 26 min (150 atoms, 9 k-points, cell with vacuum, 8 steps) on 16 vCPUs, summing to 2.7 h.", "r²SCAN+U single point, 17 runs (spin-polarised): from 17 s (30 atoms, 90 k-points) to 20 min (150 atoms, 16 k-points, cell with vacuum) on 16 vCPUs, summing to 2.1 h.", "r²SCAN+U single point with band energies, 5 runs (spin-polarised): from 16 s (30 atoms, 24 k-points, bands at 1 k-point) to 30 min (150 atoms, 16 k-points, bands at 20 k-points, cell with vacuum) on 16 vCPUs, summing to 75 min.", "HSE06 single point with band energies (30 atoms, 24 k-points, bands at 6 k-points, spin-polarised): 1.9 min on 16 vCPUs (Intel Xeon).", "HSE06 single point, 3 runs (90 atoms, 4 k-points, spin-polarised, cell with vacuum): 1.7 to 1.9 h each on 32 vCPUs (Intel Xeon), summing to 5.4 h.", "Together these used 272 vCPU-hours.", "These runs were for 4 cuts of its faces together."]}}